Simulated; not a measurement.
{"property": "XPS core-level shifts at a defect", "host": "zinc-blende GaAs", "formula": "GaAs", "space_group": "F-43m", "defect": "Cu on a site of Ga next to Te on a site of As", "symbol": "Cu_Ga–Te_As(-1)", "charge": -1, "series": ["Core-level shifts of Cu in zinc-blende GaAs", "Core-level shifts of Te in zinc-blende GaAs", "Core-level shifts of the host's atoms around a guest on a site of Ga next to Te on a site of As in zinc-blende GaAs"], "method": "Every value is calculated by DFT, and not measured, in the plane-wave PAW program VASP 6.6.1. The cell has 216 sites, on a lattice from r²SCAN in our DFT code, with one mean-value k-point, a cutoff of 410 eV, a finer grid for the density than usual and the PAW files As_GW, Cu, Ga_GW and Te_GW. The start is the lowest state of this charge in an earlier search of many sites, shapes and spins, in r²SCAN and HSE06. Its relaxation is in the meta-GGA r²SCAN, as a closed shell. That state's bonds, charges and core levels are used to choose at most three atoms, within 5.5 Å of the defect. On that structure, r²SCAN, the screened hybrid HSE06 and the GGA PBEsol give each one's binding energy as the difference of two total energies (ΔSCF), without and with a whole core hole. Its electron leaves the cell, the valence electrons relax, and the atoms and the other core electrons are held. The hole has no spin, and there is no spin–orbit coupling. Such an energy holds a constant of the PAW file, so only its shift is given, from a reference in the same supercell. Our own code aligns each cell with the perfect one by its far atoms' core levels, and takes out the potential of a charged defect's images, as Kumagai and Oba's point charges (Phys. Rev. B 89, 195205) in the crystal's calculated static permittivity. Bader charges are from critic2, with the smooth valence density summed in the whole density's basins, so they can differ from all-electron ones. The warm-ups start from neutral atoms' density, which in a charged cell draws a harmless warning from VASP's mixer (BRMIX).", "definitions": "A positive shift is to a higher binding energy. It's that between two peaks of one sample, with one Fermi level, in the limit of few defects. A defect that moves the Fermi level also moves all the peaks together, which isn't counted. A charged defect's own potential is counted, with no screening by free carriers or by a nearby defect of the other sign. The initial-state part is from the Kohn–Sham core level in the ground state, and the screening part is the rest, which is negative where the electrons screen the hole better than at the reference. The final state is the one that an SCF with a closed shell reached, and there are no satellites, widths or intensities. Few atoms lie beside a dilute defect, so a shift doesn't show that its peak could be seen. A small v is a vacancy.", "lab_check": "This method missed its lab check, whose mark was a mean miss of 25%. On 36 shifts of a host's atom with one or two known bonds changed, r²SCAN's mean miss was 0.63 eV, or 56% of the measured shifts' mean size (59% in HSE06 and 52% in PBEsol). Of the 34 that were measured at 0.3 eV or more, it gave 33 the right sign and 1 almost no shift, but it gave the smaller shift of Si–H in silicon the wrong sign. All are lines of O, C, Si, Ge or As, so no metal's line was checked, and none was measured at a lone defect in a bulk crystal. They are of the same bond at a surface, at an interface or in a film, where its strain, screening and charge differ. Our shift was too large in 13 of the 14 where our defect was charged (mostly O–H), and too small in 15 of the 22 where it was neutral. On 6 shifts between two forms of a guest, mostly in heavily doped or implanted samples, r²SCAN's mean miss was 2.55 eV (89%), with every sign right. Most of that miss is from two shifts in SiO₂ between forms of opposite charge, which it made about 2.5 times too large.", "known_error": "In our tests in r²SCAN, a cell about twice as large moved 35 shifts at 16 charged defects by a mean 0.02 eV (1.5% of their mean size) and at most 0.08, and 12 shifts at 6 neutral ones by a mean 0.04 eV (6%) and at most 0.15, at a deep defect in silicon. A cutoff of 600 eV with harder PAW files for the light elements moved 20 shifts by a mean 0.01 eV (0.7%). Like atoms' core levels in the perfect cells differ by up to 0.04 eV, and mostly by under 0.01, so a shift of under 0.1 eV means little. Searching 61 defects again, with three times the random moves, found a lower state at 7 of their 183 stable charges (4%).", "notes": ["With one k-point, atoms that should be alike beside a deep defect in silicon can differ in their places and shifts, and the most shifted of them is the one given. This host's narrow gap probably gives it the same error.", "This PAW file for As freezes the shallow 3d shell that holds the hole, which can put its shifts off, above all beside O or F. "], "lines": [{"line": "Cu 2p", "atom": "Cu1", "which": "the defect's own Cu", "neighbours_in_r²SCAN": "3 As at 2.34 Å and 1 Te at 2.56 Å", "Bader_charge_in_r²SCAN_e": 0.17, "against": "the line of Cu_Ga(-2) in the same crystal", "shift_eV": {"r²SCAN": 0.39, "HSE06": 0.41, "PBEsol": 0.35}, "agreement_between_methods": "The three methods agree on the sign. They span 0.06 eV, or 16% of their mean size.", "parts_in_r²SCAN_eV": {"initial_state": 0.3, "screening": 0.09}, "alignment_and_images_included_in_r²SCAN_eV": 0.2, "reference_sites_in_r²SCAN": [{"neighbours": "4 As at 2.35 to 2.36 Å", "Bader_charge_e": 0.18}]}, {"line": "Te 3d", "atom": "Te2", "which": "the defect's own Te", "neighbours_in_r²SCAN": "1 Cu at 2.56 Å and 3 Ga at 2.64 Å", "Bader_charge_in_r²SCAN_e": -0.43, "against": "the line of Te_As(+1) in the same crystal", "shift_eV": {"r²SCAN": -0.76, "HSE06": -0.78, "PBEsol": -0.7}, "agreement_between_methods": "The three methods agree on the sign. They span 0.08 eV, or 11% of their mean size.", "parts_in_r²SCAN_eV": {"initial_state": -0.79, "screening": 0.03}, "alignment_and_images_included_in_r²SCAN_eV": -0.35, "reference_sites_in_r²SCAN": [{"neighbours": "4 Ga at 2.68 Å", "Bader_charge_e": -0.49}]}, {"line": "As 3d", "atom": "As4", "which": "the As whose bonds the defect changes most, or one of several such, which is on or near a site of its own, 2.3 Å from the nearest part of the defect", "neighbours_in_r²SCAN": "1 Cu at 2.34 Å and 3 Ga at 2.42 Å", "Bader_charge_in_r²SCAN_e": -0.6, "against": "the line of As in the perfect crystal", "shift_eV": {"r²SCAN": -0.69, "HSE06": -0.72, "PBEsol": -0.62}, "agreement_between_methods": "The three methods agree on the sign. They span 0.10 eV, or 15% of their mean size.", "parts_in_r²SCAN_eV": {"initial_state": -0.71, "screening": 0.02}, "alignment_and_images_included_in_r²SCAN_eV": -0.14, "reference_sites_in_r²SCAN": [{"neighbours": "4 Ga at 2.45 Å", "Bader_charge_e": -0.67}]}], "structure_in_r²SCAN": {"shape": "One Cu lies on a 4-fold site of Ga, with 3 As at 2.34 Å and 1 Te at 2.56 Å. One Te lies on a 4-fold site of As, with 1 Cu at 2.56 Å and 3 Ga at 2.64 Å. Those two atoms are 2.56 Å apart.", "largest_force_eV_per_Å": 0.02, "triplet_above_the_closed_shell_at_this_structure_and_k_point_eV": 1.35, "nearest_and_most_shifted_atoms": {"columns": "atom, x, y and z (Å from the defect's middle), Bader charge (e), and initial-state shift (eV; As 3d, Cu 2p, Ga 2p and Te 3d) from its own site in the perfect crystal, or for one of the defect's own atoms from its reference. The initial-state shifts of Ga are rough here, with the d shell frozen, which has moved them by up to 0.6 eV, or more than their size", "rows": ["Cu1 -0.737 0.737 0.739 +0.17 +0.30", "Te2 0.737 -0.737 -0.739 -0.43 -0.79", "As3 -2.021 2.021 -0.735 -0.59 -0.69", "As4 0.736 2.026 2.021 -0.60 -0.71", "As5 -2.026 -0.736 2.021 -0.60 -0.71", "Ga6 2.290 -2.289 0.723 +0.64 -0.05", "Ga7 -0.724 -2.291 -2.291 +0.64 -0.04", "Ga8 2.291 0.724 -2.292 +0.64 -0.04", "Ga9 -3.451 3.451 0.593 +0.66 -0.39", "Ga10 -3.453 0.590 3.454 +0.66 -0.39", "Ga11 -0.590 3.453 3.454 +0.66 -0.39", "Ga12 -0.699 -2.158 3.461 +0.66 -0.35", "Ga13 2.158 0.699 3.461 +0.66 -0.35", "Ga14 -3.461 0.696 -2.158 +0.66 -0.35", "Ga15 -0.696 3.461 -2.158 +0.66 -0.35", "Ga16 -3.463 -2.161 0.698 +0.66 -0.35"]}, "references": {"Cu_Ga(-2)": "One Cu lies on a 4-fold site of Ga, with 4 As at 2.35 to 2.36 Å.", "Te_As(+1)": "One Te lies on a 4-fold site of As, with 4 Ga at 2.68 Å."}, "primitive_cell_Å": ["2.8340 -2.8341 0.0000", "-2.8340 0.0000 -2.8340", "2.8340 2.8341 0.0000"], "supercell_matrix": [[3, 6, 3], [3, 0, 3], [3, 0, -3]], "nearest_image_Å": 17}, "run_times": ["r²SCAN relaxation in VASP, with core levels and a triplet's single point, 3 runs (216 atoms): 887 to 2,757 s each on 16 vCPUs (AMD EPYC).", "r²SCAN relaxation of the perfect cell in VASP, with core levels (216 atoms): 655 s on 16 vCPUs (AMD EPYC).", "r²SCAN single point in VASP, and its Bader charges in critic2, 4 runs (216 atoms): 630 to 1,359 s each on 16 vCPUs (AMD EPYC).", "r²SCAN single points without a core hole and with each, in VASP, from a semilocal warm-up, 4 runs (216 atoms): 1,233 to 2,424 s each on 16 vCPUs (AMD EPYC, Intel Xeon).", "HSE06 single point without a core hole, in VASP, from a semilocal warm-up, 4 runs (216 atoms): 1,531 to 2,690 s each on 16 vCPUs (AMD EPYC, Intel Xeon).", "HSE06 single point with a core hole, in VASP, from a semilocal warm-up, 6 runs (216 atoms): 1,321 to 2,658 s each on 16 vCPUs (AMD EPYC, Intel Xeon).", "PBEsol single points without a core hole and with each, in VASP, from a semilocal warm-up, 4 runs (216 atoms): 411 to 1,096 s each on 16 vCPUs (AMD EPYC, Intel Xeon).", "PBEsol single point without a core hole, in VASP, from a semilocal warm-up (216 atoms): 140 s on 16 vCPUs (Intel Xeon)."]}